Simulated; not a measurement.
{"formula": "CmBr4", "space_group": "P-1", "property": "relaxed structure and formation energy", "method": {"name": "r²SCAN+rVV10", "program": "dft", "known_error": "On compounds of Pa to Cm in our tests, with or without rVV10, it missed over 50 measured formation enthalpies by 0.07 to 0.08 eV per atom and 147 volumes by 2.2% on average."}, "notes": ["DFT took every step of the relaxation. No distortion of lower symmetry was looked for, except any that an order of spins or orbitals brings, so the crystal may be unstable against one.", "The values with spin–orbit coupling rest on a further run, with no atom moved and the spins started along c. All the others leave it out. With Pa to Cm we haven't tested the coupling's effect on the formation energy against measurement, and it can differ much between functionals and between programs.", "The hull is built from a list of measured and predicted phases of these elements, in the same method. Most of those were relaxed by a learned potential and then loosely by DFT, which in a few left the potential's cell as it was.", "In our tests the cohesive energies of Th to Cm missed by up to 1 eV per atom.", "The density takes Cm's mass number as 247.", "A label such as Br1 counts that element's sites, in the structure's order.", "Nearly all the compounds of Cm from which the hull is built are copies of like elements' compounds, so a missing competing phase is likelier than usual.", "A partly filled 5f shell has several states in r²SCAN, and a calculation can end in one that is up to 0.1 eV per atom above the lowest, with another gap and another ranking of the magnetic orders.", "The moments on curium are the spins alone, without the orbital moment, which opposes the spin and is usually as large or larger. The real moments on curium, and their order, may be quite different, or they may vanish.", "Curium has no stable isotope, so this crystal is radioactive.", "r²SCAN+rVV10 can choose the wrong magnetic order, or give one to a crystal that really has none."], "structure": {"cell": {"a": 7.196, "b": 7.428, "c": 7.59, "alpha": 67.28, "beta": 63.6, "gamma": 69.05}, "sites": [["Cm", "2i", 0.1616, 0.006, 0.1853], ["Br", "2i", 0.0749, 0.6966, 0.5782], ["Br", "2i", 0.1436, 0.7404, 0.0109], ["Br", "2i", 0.3362, 0.1062, 0.4724], ["Br", "2i", 0.4209, 0.2613, 0.8595]], "relaxed_in": "r²SCAN+rVV10", "before_relaxation": {"source": "a guess, made by putting other elements into another crystal's structure, with its cell estimated from like compounds, by learned potentials and a fit to DFT's volumes", "space_group": "P-1", "cell": {"a": 7.366, "b": 7.57, "c": 7.744, "alpha": 70.49, "beta": 63.88, "gamma": 72.72}, "sites": [["Cm", "2i", 0.1671, 0.0028, 0.1799], ["Br", "2i", 0.0455, 0.7274, 0.5657], ["Br", "2i", 0.1003, 0.7507, 0.02], ["Br", "2i", 0.344, 0.0918, 0.4778], ["Br", "2i", 0.4422, 0.2494, 0.8885]]}}, "values": {"formation_energy_eV_per_atom": -1.619, "energy_above_hull_meV_per_atom": 26, "cohesive_energy_eV_per_atom": 3.63, "band_gap_eV": 2.38, "gap_is_direct": false, "least_direct_gap_eV": 2.4, "density_g_per_cm3": 5.76, "volume_Å3_per_atom": 32.66, "magnetic_order": "antiferromagnetic", "kind_of_order_is_decided_in_this_method": true, "net_moment_μB_per_formula_unit": 0.0, "formation_energy_with_spin_orbit_eV_per_atom": -1.6, "band_gap_with_spin_orbit_eV": 2.29, "dimensions_of_bonding": 2, "is_polar": false, "nearest_neighbours_Å": {"Br–Br": 2.44, "Cm–Br": 2.83}, "neighbours": {"Cm": "8 Br (6 at 2.83 to 2.94 and 2 at 3.35 to 3.53 Å)", "Br1": "1 Br at 2.92 Å and 2 Cm at 2.94 Å", "Br2": "2 Cm at 2.83 and 2.89 Å (101° apart)", "Br3": "2 Br at 2.44 and 2.92 Å (171° apart) and 2 Cm at 3.35 and 3.53 Å", "Br4": "2 Cm at 2.83 and 2.90 Å (100° apart)"}, "lowest_mixture_of_other_formulas": [{"formula": "CmBr3", "space_group": "Cmcm", "share_of_atoms": 0.8, "formation_energy_eV_per_atom": -2.057, "structure_is_by_analogy": true}, {"formula": "Br2", "share_of_atoms": 0.2}], "energy_above_that_mixture_meV_per_atom": 26}, "notes_on_the_results": {"notes": ["Through its 8 Br, Cm shares a face with 1 Cm, and edges with 2 Cm.", "The strongest bonds, judged by their lengths, form layers, and the shortest contact between those is Br–Br at 3.74 Å.", "The formation energy is relative to antiferromagnetic distorted double hcp Cm and solid Br₂.", "Another structure of this formula, one built by analogy with a form of GdBr₄, in space group C2/m, lies 59 meV per atom above the crystal.", "The band gap is indirect, from a point near k = (0, 0.37, 0.11) to a point near k = (0.22, −0.11, 0.09). At their nearest, the two edges' k-points lie 0.25 Å⁻¹ apart. The least direct gap lies at a point near k = (0, 0.42, 0.1). r²SCAN puts the filled 5f levels of curium too high and the empty ones too low, so the real gap may be much wider than r²SCAN's, as it was by 1.5 to 2 eV in our tests of three dioxides. Here k is in the reciprocal axes of the conventional cell."]}, "run_times": {"relaxation_and_ground_state": ["r²SCAN+rVV10 single point, 7 runs (10 atoms, spin-polarised): from 54 s (24 k-points, light settings) to 98 s (3×3×3 k-mesh) on 4 vCPUs (Intel Xeon), summing to 9.4 min.", "r²SCAN+rVV10 single point, 21 runs (spin-polarised, light settings): from 10 s (20 atoms, 12 k-points) to 42 s (10 atoms, 60 k-points) on 16 vCPUs, summing to 8.0 min.", "r²SCAN+rVV10 relaxation, 4 runs (10 atoms, spin-polarised): from 23 s (36 k-points, 2 steps) to 4.8 min (3×3×3 k-mesh, 19 steps) on 16 vCPUs, summing to 8.7 min.", "r²SCAN+rVV10 single point with band energies, 4 runs (10 atoms, spin-polarised): from 52 s (3×3×3 k-mesh, bands at 17 k-points) to 2.6 min (144 k-points, bands at 126 k-points) on 16 vCPUs (Intel Xeon), summing to 7.8 min.", "r²SCAN+rVV10+SOC single point with band energies (10 atoms, 3×3×3 k-mesh, bands at 17 k-points): 3.3 min on 16 vCPUs (Intel Xeon).", "Together these used 8.0 vCPU-hours."]}}